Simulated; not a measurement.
{"formula": "Y4Cu2AuZn", "space_group": "R-3m", "property": "electric field gradients and quadrupole couplings", "method": {"name": "r²SCAN", "program": "dft", "known_error": "In our tests on 74 crystals, 83 quadrupole couplings of various elements lay typically 10% from the measured ones, and within 25% four times in five, though small ones can be far off."}, "notes": ["Spin–orbit coupling is left out, which can move the gradients at and beside Au. In our tests it moved some heavy elements' by next to nothing, and Bi's in Bi₂Se₃ by over half."], "caution": "Some of these results are doubtful; see the notes after them.", "structure": {"cell": {"a": 4.971, "c": 24.512}, "sites": [["Y", "6c", 0, 0, 0.1246], ["Y", "6c", 0, 0, 0.3751], ["Cu", "6c", 0, 0, 0.2444], ["Au", "3a", 0, 0, 0], ["Zn", "3b", 0, 0, 0.5]], "relaxed_in": "r²SCAN", "starting_structure": "a calculated one from the Alexandria database"}, "values": {"sites": null}, "ground_state": {"method": "r²SCAN", "program": "dft", "energy_above_hull_meV_per_atom": 22, "magnetic_order": "none"}, "notes_on_the_results": {"notes": ["The gradients are for atoms at rest. Vzz is the tensor's principal value of largest size, in 10²¹ V/m², and η its asymmetry. C_Q is the size of eQVzz/h, for ¹⁹⁷Au, which has spin 3/2 and Q = +547 mb (Stone, IAEA, INDC(NDS)-0833, 2021). A site's number counts its element's sites in the structure's order. None is given as a value, since a gradient at Au didn't settle.", "The gradient at Au didn't settle, since its Vzz of about +0.81 changes by 0.22 on a coarser mesh of k-points.", "Vzz at other sites: Y1 −0.21, Y2 +0.34, Cu +0.40, Zn −0.73. Vzz at Y2 is unsure, since it changes much with the k-points.", "At another element's site that isn't called unsure, a coarser mesh of k-points may change the gradient by up to a quarter, or by 0.04 × 10²¹ V/m² where it is small."]}, "run_times": {"this_property": ["r²SCAN single point with electric field gradients, 2 runs (8 atoms, 800 eV cutoff): 14 s (1,323 k-points) and 45 s (2,704 k-points) on 16 vCPUs."]}}